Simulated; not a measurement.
{"material": "amorphous SiO₂/largely crystalline HfO₂ with an oxide layer of 50% In and 50% Sc", "family": "dipole layers between amorphous silica and largely crystalline hafnia", "design": {"dopant": "In", "codopant": "Sc", "share": 50}, "added_cations_1e14_per_cm2": {"In": 3.63, "Sc": 3.63}, "method": "Learned potentials made this structure. NEP89 quenched the two films, and PET-MAD relaxed them, and then, with every mass set to 25 u, melted the middle of the stack at 5000 K, held it at 3200 K for 4.5 ps, cooled it to 1400 K in 9 ps and then to 100 K, and relaxed it. r²SCAN at 500 eV (PAW, Γ point, dipole correction) then relaxed it for up to 12 steps, towards 0.12 eV/Å. Atoms tagged 0 stayed where the potentials put them, and those tagged 2 moved as one body. The undoped stacks' and crystalline oxides' values were calculated beforehand in the DFT code, with the same PAW files. A threshold shift is the vacuum step of a blank, which is the same stack with a layer of HfO₂, less this stack's.", "check_against_measurements": "This method missed its check: for six elements, differences between mean shifts were 0.32 V off, where 0.25 was allowed and predicting no change gives 0.44. That supports a large change's direction, and not its size. The other quantities are unchecked. No measured shift was compared for In. Measured with Sc alone, in other stacks: −0.05 V for a whole film of its oxide, with fixed charge taken out (Adachi et al., ECS Transactions 11(4), 157, 2007).", "limits": "There is no silicon channel, gate metal or fixed charge, and the layer was put at the interface by hand. The potentials have no explicit long-range electrostatics. PET-MAD's energies favour large dipoles more than r²SCAN's do, so it probably exaggerates differences between layers. The slab's free faces can set its gap. The melt's height is fixed by an assumed volume for each oxide, which the added thickness mostly repeats.", "note": "This is one small glass. Its step scatters from glass to glass by 0.6 to 1.2 V, depending on the layer, so only the mean of many is a prediction. A state's shares are as the DFT code divides it among the atoms, and another division would give other shares.", "zero_of_the_shifts": "The blank only adds HfO₂ to HfO₂, which should shift nothing, yet its vacuum step lies 0.26 ± 0.05 V from that of the stack with no layer, for an unknown cause. So the zero of these shifts is unsure by about that much, and those from the blank were mostly more negative than the measured ones. This layer's mean shift is negative from the blank and positive from the stack with no layer, so the calculation doesn't show which way it moves a threshold.", "threshold_shift_of_all_cells_V": {"mean": -0.08, "standard_error": 0.066, "cells": 127, "mean_from_the_stack_with_no_layer": 0.192}, "r2SCAN": {"vacuum_step_hafnia_less_silica_eV": -0.166, "slab_gap_eV": 2.681, "highest_filled_state_shares": {"Si": 0.0, "O": 0.94, "Hf": 0.06, "Sc": 0.0, "In": 0.0}, "lowest_empty_state_shares": {"Si": 0.05, "O": 0.51, "Hf": 0.03, "Sc": 0.01, "In": 0.4}, "threshold_shift_V": -0.23, "largest_force_left_eV_per_angstrom": 0.064, "dopants": {"In": {"effective_coordination_number": 5.42, "oxygen_bond_angstrom": 2.183, "share_of_its_oxygens_on_Si": 0.4, "share_of_its_oxygens_on_Hf": 0.6}, "Sc": {"effective_coordination_number": 5.09, "oxygen_bond_angstrom": 2.093, "share_of_its_oxygens_on_Si": 0.29, "share_of_its_oxygens_on_Hf": 0.76}}, "Si_O_Si_bridges": 39, "oxygens_on_one_Si": 18, "O_O_bonds": 0}, "structure_from_the_learned_potentials": {"cell_angstrom": [10.5, 10.5, 30.0], "elements": "Si O O Si Si Si Si O O Si Si O Si O O O O O O Si O O Si O O O O Si O Si O Si O O O O O O Si O O O Si O Si O Si Si O Si O Si Si O O Si O O O O O O O Si O Si O O O O O O O O O O Hf O O O O O O Hf Hf O Hf Hf Hf Hf O Hf O O Hf Hf Hf O O O O O O Hf Hf O O O O O O O Hf O O Hf O O O O O Hf O Hf O O O O O O O Hf O Hf O Hf Hf O O O Hf O Hf Hf O Sc O O O In O In Sc O O In O In O O O O Sc Sc", "tags": "11100111110010101000110110011010100010101011100001110010100110110111010111121121121111111211121121112122112111212211122121112212122112112111221111111111111111111111", "positions_angstrom": [[9.607, 7.202, 16.679], [3.182, 4.855, 10.523], [3.046, 5.961, 12.74], [3.596, 3.694, 6.684], [5.059, 10.08, 8.504], [2.28, 4.84, 11.865], [2.338, 6.541, 14.049], [6.975, 2.966, 13.314], [6.839, 9.632, 13.611], [1.424, 9.217, 12.755], [6.963, 6.134, 8.272], [6.933, 4.547, 8.562], [9.362, 10.24, 11.286], [4.485, 0.013, 5.294], [0.316, 0.709, 17.439], [4.47, 0.942, 7.808], [9.913, 8.28, 17.865], [0.477, 1.61, 7.951], [4.698, 9.013, 7.356], [1.615, 8.083, 7.143], [3.393, 7.13, 15.051], [10.294, 6.079, 9.36], [4.222, 6.594, 6.637], [8.94, 6.042, 11.623], [9.021, 3.937, 10.207], [10.227, 4.294, 7.294], [6.672, 10.283, 8.671], [4.106, 9.586, 11.362], [4.638, 3.383, 12.5], [5.058, 1.201, 6.291], [5.358, 8.586, 11.601], [3.952, 9.093, 5.893], [9.934, 0.057, 9.796], [4.401, 7.62, 5.356], [2.312, 8.982, 5.934], [0.42, 6.954, 7.071], [4.378, 0.377, 12.247], [8.428, 6.353, 7.569], [3.046, 3.546, 9.564], [5.656, 6.439, 7.38], [1.26, 7.753, 13.55], [4.059, 3.789, 8.232], [6.149, 3.542, 12.056], [3.218, 2.223, 10.451], [7.615, 3.398, 9.5], [4.502, 2.638, 5.84], [7.608, 0.792, 7.772], [0.862, 3.185, 7.768], [8.03, 2.126, 8.643], [7.321, 6.332, 11.362], [10.492, 9.26, 11.993], [9.958, 5.188, 10.627], [9.959, 5.845, 7.81], [2.048, 3.235, 6.668], [7.938, 9.409, 11.134], [10.395, 0.1, 8.205], [7.041, 6.782, 9.821], [1.39, 3.783, 9.195], [3.802, 5.15, 6.036], [4.156, 9.799, 9.774], [6.43, 5.113, 11.809], [8.996, 0.065, 7.343], [1.913, 3.446, 12.549], [4.11, 2.55, 16.166], [0.916, 9.347, 7.944], [6.82, 8.9, 12.19], [6.603, 2.861, 10.651], [7.265, 7.382, 12.601], [6.688, 1.162, 6.456], [0.708, 5.372, 11.635], [2.917, 7.122, 7.552], [2.647, 8.968, 11.718], [3.955, 2.244, 20.666], [9.383, 10.133, 19.957], [9.476, 2.664, 19.872], [6.825, 0.311, 24.706], [0.208, 4.106, 15.785], [7.355, 9.245, 18.21], [8.754, 6.087, 23.066], [7.614, 1.435, 18.274], [0.431, 5.98, 19.679], [10.019, 4.047, 22.325], [3.37, 2.057, 14.76], [7.435, 10.439, 19.731], [3.29, 2.022, 12.57], [5.703, 6.773, 18.81], [3.311, 8.423, 16.598], [7.965, 3.533, 18.711], [0.205, 2.455, 21.42], [5.352, 5.888, 23.576], [9.088, 7.557, 20.872], [5.637, 2.333, 21.819], [1.049, 8.55, 20.294], [3.665, 9.479, 23.534], [4.6, 8.558, 19.888], [10.425, 6.045, 21.624], [7.691, 7.666, 22.36], [3.768, 4.953, 19.774], [4.227, 4.163, 16.294], [3.869, 10.138, 20.893], [6.737, 4.889, 24.55], [9.325, 7.752, 15.088], [0.457, 7.588, 22.83], [5.585, 9.93, 23.516], [5.802, 5.258, 20.139], [6.627, 8.578, 20.615], [7.498, 2.754, 22.616], [6.322, 6.114, 21.821], [5.565, 1.839, 16.288], [3.835, 7.482, 21.288], [2.076, 2.55, 22.451], [3.993, 10.217, 16.02], [2.829, 0.622, 22.278], [6.15, 7.958, 23.686], [1.564, 3.994, 17.375], [5.253, 5.831, 16.824], [9.45, 3.331, 17.304], [6.47, 0.343, 21.898], [4.71, 4.174, 22.552], [6.284, 5.99, 15.097], [3.598, 6.619, 24.078], [2.929, 4.093, 21.473], [3.034, 9.222, 18.568], [1.971, 5.425, 18.654], [8.633, 9.345, 22.977], [9.977, 0.879, 22.421], [3.076, 1.809, 17.303], [8.989, 2.474, 24.655], [0.689, 2.218, 15.361], [1.925, 5.713, 22.043], [4.545, 1.365, 23.102], [0.821, 9.508, 18.645], [0.196, 6.041, 16.801], [8.267, 1.003, 23.536], [8.054, 6.831, 17.044], [10.299, 9.305, 21.691], [8.391, 4.13, 23.751], [6.68, 4.377, 17.291], [1.499, 0.893, 19.93], [5.339, 0.056, 18.861], [2.548, 7.746, 22.834], [1.543, 9.677, 22.582], [1.94, 0.7, 15.676], [5.899, 10.4, 16.882], [5.473, 8.217, 16.508], [8.922, 1.172, 16.728], [7.642, 10.326, 15.808], [9.162, 4.839, 14.609], [7.808, 5.375, 19.575], [7.295, 4.086, 15.181], [1.759, 10.486, 13.707], [9.96, 6.422, 13.554], [3.506, 0.92, 19.23], [1.524, 9.281, 16.421], [6.356, 3.283, 20.079], [7.169, 8.005, 15.222], [3.321, 6.6, 17.643], [0.701, 2.454, 18.492], [1.231, 5.443, 14.483], [9.011, 0.896, 12.346], [8.37, 2.264, 15.235], [1.502, 3.64, 20.085], [7.95, 7.437, 18.999], [7.715, 1.072, 13.819]]}, "structure_after_r2SCAN": {"cell_angstrom": [10.5, 10.5, 30.0], "elements": "Si O O Si Si Si Si O O Si Si O Si O O O O O O Si O O Si O O O O Si O Si O Si O O O O O O Si O O O Si O Si O Si Si O Si O Si Si O O Si O O O O O O O Si O Si O O O O O O O O O O Hf O O O O O O Hf Hf O Hf Hf Hf Hf O Hf O O Hf Hf Hf O O O O O O Hf Hf O O O O O O O Hf O O Hf O O O O O Hf O Hf O O O O O O O Hf O Hf O Hf Hf O O O Hf O Hf Hf O Sc O O O In O In Sc O O In O In O O O O Sc Sc", "tags": "11100111110010101000110110011010100010101011100001110010100110110111010111121121121111111211121121112122112111212211122121112212122112112111221111111111111111111111", "positions_angstrom": [[9.923, 7.52, 16.639], [3.193, 4.932, 10.462], [3.135, 6.224, 12.591], [3.596, 3.694, 6.684], [5.059, 10.08, 8.504], [2.361, 5.011, 11.845], [2.546, 6.842, 13.95], [7.041, 3.208, 13.356], [7.028, 9.802, 13.637], [1.534, 9.51, 12.773], [6.963, 6.134, 8.272], [6.933, 4.547, 8.562], [9.418, 10.433, 11.299], [4.485, 0.013, 5.294], [0.641, 1.028, 17.41], [4.47, 0.942, 7.808], [10.226, 8.613, 17.817], [0.477, 1.61, 7.951], [4.698, 9.013, 7.356], [1.615, 8.083, 7.143], [3.637, 7.493, 14.878], [10.33, 6.106, 9.346], [4.222, 6.594, 6.637], [8.982, 6.094, 11.601], [9.082, 3.977, 10.172], [10.227, 4.294, 7.294], [6.672, 10.283, 8.671], [4.229, 9.769, 11.396], [4.687, 3.519, 12.44], [5.058, 1.201, 6.291], [5.446, 8.743, 11.695], [3.952, 9.093, 5.893], [9.992, 0.114, 9.796], [4.401, 7.62, 5.356], [2.312, 8.982, 5.934], [0.42, 6.954, 7.071], [4.571, 0.591, 12.206], [8.428, 6.353, 7.569], [3.042, 3.586, 9.565], [5.656, 6.439, 7.38], [1.417, 8.034, 13.536], [4.059, 3.789, 8.232], [6.206, 3.708, 12.071], [3.194, 2.281, 10.477], [7.662, 3.422, 9.504], [4.502, 2.638, 5.84], [7.608, 0.792, 7.772], [0.862, 3.185, 7.768], [8.03, 2.126, 8.643], [7.382, 6.459, 11.34], [10.571, 9.535, 12.078], [10.001, 5.236, 10.628], [9.959, 5.845, 7.81], [2.048, 3.235, 6.668], [8.016, 9.584, 11.145], [10.395, 0.1, 8.205], [7.077, 6.85, 9.785], [1.39, 3.783, 9.195], [3.802, 5.15, 6.036], [4.211, 9.815, 9.797], [6.447, 5.278, 11.798], [8.996, 0.065, 7.343], [2.032, 3.646, 12.601], [4.396, 2.845, 16.083], [0.916, 9.347, 7.944], [6.93, 9.06, 12.222], [6.69, 2.957, 10.71], [7.408, 7.54, 12.551], [6.688, 1.162, 6.456], [0.761, 5.494, 11.625], [2.917, 7.122, 7.552], [2.738, 9.241, 11.737], [4.259, 2.629, 20.628], [9.681, 10.508, 19.897], [9.801, 3.065, 19.827], [7.144, 0.73, 24.648], [0.49, 4.402, 15.736], [7.653, 9.616, 18.154], [9.074, 6.506, 23.007], [7.934, 1.811, 18.228], [0.732, 6.329, 19.616], [10.338, 4.466, 22.266], [3.599, 2.325, 14.725], [7.741, 10.832, 19.673], [3.34, 2.15, 12.573], [5.988, 7.141, 18.765], [3.6, 8.714, 16.496], [8.267, 3.908, 18.687], [0.528, 2.879, 21.385], [5.672, 6.306, 23.517], [9.405, 7.958, 20.815], [5.956, 2.762, 21.777], [1.367, 8.912, 20.264], [3.985, 9.898, 23.475], [4.925, 8.933, 19.829], [10.742, 6.464, 21.575], [8.011, 8.084, 22.301], [4.072, 5.346, 19.704], [4.534, 4.454, 16.191], [4.173, 10.524, 20.824], [7.056, 5.308, 24.491], [9.609, 8.035, 15.046], [0.776, 8.007, 22.771], [5.904, 10.349, 23.457], [6.109, 5.656, 20.109], [6.945, 8.98, 20.56], [7.818, 3.173, 22.558], [6.655, 6.524, 21.766], [5.866, 2.143, 16.163], [4.195, 7.875, 21.256], [2.396, 2.97, 22.392], [4.265, 10.524, 15.956], [3.148, 1.041, 22.22], [6.47, 8.377, 23.627], [1.854, 4.287, 17.308], [5.532, 6.127, 16.799], [9.712, 3.659, 17.234], [6.79, 0.762, 21.84], [5.03, 4.593, 22.494], [6.558, 6.3, 15.089], [3.918, 7.038, 24.019], [3.248, 4.52, 21.412], [3.345, 9.504, 18.493], [2.239, 5.752, 18.565], [8.953, 9.764, 22.918], [10.297, 1.298, 22.362], [3.392, 2.123, 17.25], [9.309, 2.894, 24.597], [0.927, 2.502, 15.345], [2.245, 6.132, 21.985], [4.865, 1.784, 23.044], [1.154, 9.826, 18.599], [0.511, 6.357, 16.772], [8.586, 1.422, 23.478], [8.37, 7.16, 17.024], [10.619, 9.728, 21.65], [8.71, 4.549, 23.692], [6.959, 4.704, 17.276], [1.824, 1.248, 19.885], [5.635, 0.422, 18.788], [2.868, 8.165, 22.775], [1.863, 10.096, 22.523], [2.198, 1.004, 15.694], [6.173, 10.707, 16.82], [5.744, 8.534, 16.477], [9.232, 1.535, 16.656], [7.92, 10.663, 15.754], [9.395, 5.125, 14.601], [8.109, 5.756, 19.536], [7.528, 4.35, 15.158], [1.934, 10.819, 13.659], [10.149, 6.663, 13.493], [3.831, 1.311, 19.202], [1.805, 9.572, 16.355], [6.653, 3.67, 20.029], [7.46, 8.275, 15.232], [3.602, 6.88, 17.504], [0.999, 2.781, 18.46], [1.486, 5.725, 14.444], [9.056, 1.153, 12.269], [8.646, 2.555, 15.134], [1.831, 4.012, 20.022], [8.28, 7.824, 18.954], [7.84, 1.323, 13.831]]}, "run_times": ["melt and quench of 2 cells with the learned potential PET-MAD, 64 runs (164 atoms): 2,557 to 7,213 s each on 4 vCPUs (AMD EPYC, Intel Xeon).", "r²SCAN relaxation, 128 runs (164 atoms): 101 to 719 s each on 16 vCPUs (AMD EPYC, Intel Xeon).", "HSE06 single point, 4 runs (164 atoms): 594 to 761 s each on 16 vCPUs (AMD EPYC, Intel Xeon)."]}